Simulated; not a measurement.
{"formula": "Zr2Ru5GeSi2", "space_group": "P4/mbm", "property": "orbital make-up of the electronic states", "method": {"name": "r²SCAN, with Löwdin's projections of the states", "program": "our DFT code", "known_error": "In our tests on 61 crystals, our DFT code and VASP agreed within 0.05 eV on a centre and 1 point on a share nine times in ten, but another choice of orbitals often changes a share by 10 to 60% of itself, and typically moves a centre by 0.1 eV, or by 0.3 for an early metal's d and 0.7 for a metal's p."}, "notes": ["Our DFT code projects the states on free atoms' orbitals, made orthogonal by Löwdin's method, and our own script averages over energy, so counts and shares are approximate.", "A shell's centre is the mean energy of the middle 80% of its filled states, over all its element's atoms, and its marks are the means around their 10% and 90% points. Its count includes its share of the bonds, so a formally empty shell has one too.", "Energies are from the Fermi level, and states are counted down to −12 eV, or −17 for Zr 4d, Ge 4s, Ge 4p and Si 3p. A shell may have gaps between its marks, so its centre is a mean and needn't be a level. Weight in a distant band can pull a mark far out, and the centre too.", "Densities of states are of both spins, and are converged to about 5%, except beside narrow peaks and in dips. Those at the Fermi level are averaged over about 0.1 eV, so beside a steep edge they take in its tail.", "The rest of the states lies in shells that aren't named, such as most elements' outer s, or in no orbital, as between the atoms. Most metals' empty p shells aren't projected on, so their neighbours' counts and shares take in part of that weight."], "structure": {"cell": {"a": 9.72, "c": 3.162}, "sites": [["Zr", "4g", 0.1727, 0.6727, 0], ["Ru", "2c", 0, 0.5, 0.5], ["Ru", "8j", 0.067, 0.2046, 0.5], ["Ge", "2a", 0, 0, 0], ["Si", "4g", 0.3719, 0.8719, 0]], "relaxed_in": "r²SCAN", "starting_structure": "a calculated one from the Alexandria database"}, "values": {"filled_shells": {"Zr 4d": {"electrons_per_atom": 2.9, "centre_eV": -2.77, "lower_mark_eV": -5.9, "upper_mark_eV": -0.7}, "Ru 4d": {"electrons_per_atom": 7.5, "centre_eV": -2.87, "lower_mark_eV": -5.5, "upper_mark_eV": -1.0}, "Ge 4s": {"electrons_per_atom": 1.3, "centre_eV": -9.71, "lower_mark_eV": -11.0, "upper_mark_eV": -6.7}, "Ge 4p": {"electrons_per_atom": 2.7, "centre_eV": -4.09, "lower_mark_eV": -6.4, "upper_mark_eV": -1.7}, "Si 3p": {"electrons_per_atom": 2.6, "centre_eV": -4.74, "lower_mark_eV": -6.5, "upper_mark_eV": -2.0}}, "states_at_the_fermi_level_per_eV_per_atom": 0.26, "mean_states_per_eV_per_atom_in_ranges_from_the_fermi_level": {"−1.5 to 0 eV": 0.66, "−0.3 to 0 eV": 0.32, "0 to 0.3 eV": 0.21, "0 to 1.5 eV": 0.58}, "shares_at_the_fermi_level_percent": {"Ru 4d": 50, "Zr 4d": 36, "Si 3p": 6, "Ge 4p": 2, "the rest": 7}, "states_at_the_fermi_level_per_eV_per_atom_of_its_element": {"Zr 4d": 0.46, "Ru 4d": 0.26, "Ge 4s": 0.006, "Ge 4p": 0.043, "Si 3p": 0.077}}, "ground_state": {"method": "r²SCAN", "program": "our DFT code", "energy_above_hull_meV_per_atom": 11, "magnetic_order": "none"}, "notes_on_the_results": {"notes": ["Within 1.5 eV of the Fermi level the density of states, per eV and atom and averaged over about 0.1 eV, is highest (1.01) at −1.05 eV. Within 1.5 eV of the Fermi level it is lowest (0.20) at +0.25 eV."]}, "run_times": {"this_property": ["Our DFT code, r²SCAN single point with density of states (20 atoms, 176 k-points, 1,029-point k-mesh for the density of states): 71 s on 16 vCPUs (Intel Xeon)."]}}